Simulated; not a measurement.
{"formula": "Pb2O3", "space_group": "P2_1/c", "property": "Seebeck coefficient against doping and temperature", "of": {"carriers": "holes"}, "method": {"name": "Boltzmann equation at a constant relaxation time, on HSE06's bands with spin–orbit coupling, as our own script fitted them to its levels and r²SCAN's", "program": "The DFT code and BoltzTraP2 26.3.1"}, "notes": ["BoltzTraP2 interpolated the bands from 281 k-points that symmetry leaves distinct, and misses further points near the edges by about 1 meV.", "Each mass is that of one parabolic band with as many holes and the same conductivity or Seebeck coefficient.", "The values without an axis are for grains of all orientations side by side. In so low a symmetry the axes are the conductivity's principal ones, which are found anew at each doping and temperature.", "While one sign of carrier conducts, the coefficient depends on how the relaxation time changes with energy, and not on its length. The second set of values has scattering in proportion to the density of states, which in doped crystals missed measurements by more, nearly always falling short, and sometimes had the wrong sign.", "The highest power factor is sought among the dopings of 10¹⁷ to 10²¹ per cm³ that give the coefficient the carriers' own sign, and leave the Fermi level within 0.5 eV of the gap.", "Doping only moves the Fermi level in the static crystal's bands, which is crude at 10²¹ per cm³. Phonon drag and polarons are left out, and whether the crystal can be so doped or so heated isn't calculated.", "The remaining notes are on the crystal's structure and ground state.", "The gap in r²SCAN is typically 20 to 30% too narrow, by our tests."], "caution": "Some of these results are doubtful; see the notes after them.", "structure": {"cell": {"a": 7.601, "b": 5.673, "c": 7.879, "beta": 113.02}, "sites": [["Pb", "4e", 0.0871, 0.2457, 0.1165], ["Pb", "4e", 0.3876, 0.7423, 0.8499], ["O", "4e", 0.0629, 0.0697, 0.3584], ["O", "4e", 0.1907, 0.5899, 0.551], ["O", "4e", 0.3677, 0.1272, 0.7621]], "relaxed_in": "r²SCAN", "starting_structure": "a calculated one from the Materials Project"}, "values": {"net_doping_per_cm3": [1e+18, 1e+19, 1e+20, 1e+21], "seebeck_coefficient_microvolt_per_K": {"300 K": [646, 448, 253, 82], "600 K": [719, 521, 323, 132], "900 K": [758, 560, 362, 167]}, "seebeck_coefficient_with_scattering_by_density_of_states_microvolt_per_K": {"300 K": [606, 408, 217, 48], "600 K": [676, 478, 280, 87], "900 K": [715, 517, 319, 123]}, "seebeck_coefficient_by_axis_microvolt_per_K": {"best conducting": {"300 K": [635, 437, 241, 64], "600 K": [701, 503, 305, 115], "900 K": [743, 545, 347, 155]}, "second": {"300 K": [663, 465, 268, 91], "600 K": [730, 532, 334, 139], "900 K": [764, 566, 368, 170]}, "third": {"300 K": [650, 452, 260, 101], "600 K": [735, 537, 340, 149], "900 K": [772, 574, 375, 179]}}, "conductivity_over_relaxation_time_1e18_per_ohm_m_s": {"300 K": [0.015, 0.15, 1.5, 14], "600 K": [0.013, 0.13, 1.3, 12], "900 K": [0.011, 0.11, 1.0, 9.3]}, "conductivity_over_relaxation_time_by_axis_1e18_per_ohm_m_s": {"best conducting": {"300 K": [0.021, 0.21, 2.1, 17], "600 K": [0.017, 0.17, 1.7, 13], "900 K": [0.013, 0.13, 1.2, 10]}, "second": {"300 K": [0.012, 0.12, 1.2, 13], "600 K": [0.012, 0.12, 1.2, 11], "900 K": [0.01, 0.1, 1.0, 9.1]}, "third": {"300 K": [0.011, 0.11, 1.1, 11], "600 K": [0.01, 0.1, 1.0, 10], "900 K": [0.009, 0.09, 0.9, 8.4]}}, "fermi_level_below_the_valence_band_top_eV": {"300 K": [-0.13, -0.07, -0.01, 0.1], "600 K": [-0.32, -0.2, -0.07, 0.08], "900 K": [-0.53, -0.35, -0.17, 0.04]}, "conductivity_mass_in_electron_masses": {"300 K": [1.9, 1.9, 1.9, 2.0], "600 K": [2.2, 2.2, 2.2, 2.4], "900 K": [2.7, 2.7, 2.7, 3.0]}, "seebeck_mass_in_electron_masses": {"300 K": [3.3, 3.3, 3.2, 2.9], "600 K": [2.9, 2.9, 2.8, 2.6], "900 K": [2.6, 2.6, 2.6, 2.4]}, "highest_power_factor_over_relaxation_time_1e10_W_per_m_K2_s": {"300 K": 12, "600 K": 22, "900 K": 26}, "doping_at_that_power_factor_per_cm3": {"300 K": 4e+20, "600 K": 6e+20, "900 K": 8e+20}, "seebeck_coefficient_at_that_power_factor_microvolt_per_K": {"300 K": 150, "600 K": 175, "900 K": 186}, "gap_of_these_bands_eV": 1.97}, "ground_state": {"method": "r²SCAN", "program": "dft", "energy_above_hull_meV_per_atom": 9, "magnetic_order": "none"}, "notes_on_the_results": {"notes": ["The bands are r²SCAN's, corrected by a fit to HSE06's own levels at 38 k-points. Near the edges the fit misses a point that is left out of it by about 5 meV, on average.", "The bands have a gap of 1.97 eV, against a gap of 1.39 eV in r²SCAN with spin–orbit coupling.", "Within 0.3 eV of their top, the valence bands have maxima at a point near k = (0, 0.18, 0) (2 valleys), at the zone-boundary point k = (0.5, 0, 0) (one valley, 0.17 eV lower) and at a point near k = (0.23, 0, −0.02) (2 valleys, 0.22 eV lower). Here k is in the reciprocal axes of the conventional cell. Valleys with a barrier of under 15 meV between them count as one.", "The remaining notes are on the crystal's structure and ground state.", "Learned potentials relaxed some other structures of this formula and put them higher, and DFT didn't calculate them, so one may still be lower."], "on_the_method": {"known_error": "In our only tests with gaps over 1 eV in r²SCAN, on three oxides and TiCoSb, whose gaps reach 2.2 eV, it fell short of all 14 measured coefficients, typically by a third."}}, "run_times": {"this_property": ["r²SCAN+SOC single point with band energies, 7 runs (20 atoms, 36 k-points): from 18 s (bands at 8 k-points) to 49 s (bands at 74 k-points) on 16 vCPUs (AMD EPYC), summing to 4.0 min.", "Gaussian-process model of a hybrid's correction to the bands, 3 runs: 2 to 3 s each on 4 vCPUs (AMD EPYC), summing to 7 s.", "HSE06+SOC single point with band energies, 4 runs (20 atoms, 18 k-points, light settings): from 73 s (bands at 6 k-points) to 98 s (bands at 9 k-points) on 32 vCPUs (AMD EPYC), summing to 5.9 min.", "BoltzTraP2, band interpolation and Boltzmann transport (20 atoms, 6 bands, 281 irreducible k-points): 6 s on 4 vCPUs (AMD EPYC).", "BoltzTraP2, band interpolation and search for valleys (20 atoms, 6 bands, 281 irreducible k-points): 4 s on 4 vCPUs (AMD EPYC).", "Together these used 4.2 vCPU-hours."]}}